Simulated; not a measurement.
{"property": "hyperfine couplings of a paramagnetic defect, as ESR and ENDOR would see them", "host": "monoclinic HfO₂", "formula": "HfO2", "defect": "La on a site of Hf next to Zr on a site of Hf", "symbol": "La_Hf–Zr_Hf", "charge": 0, "spin_S": "1/2", "method": "Every coupling is calculated by DFT, and not measured, in the plane-wave PAW program VASP 6.6.1 (a patched build), with the tensors as in Szász, Hornos, Marsman and Gali (Phys. Rev. B 88, 075202). Each is under its method's name: the screened hybrid HSE06; DD-PBE0, an unscreened hybrid with a share of 1/ε∞ = 0.22 of exact exchange (with ε∞ from r²SCAN in our DFT code); the meta-GGA r²SCAN; or the GGA PBEsol. With less exact exchange a trapped carrier tends to spread further. The cell has 144 sites, on r²SCAN's lattice from our DFT code, with the Γ point alone, a cutoff of 400 eV and the PAW files Hf_sv, La_GW, O and Zr_sv_GW. The starting structure and the spin came from an earlier search over sites, shapes and spins, in r²SCAN and HSE06 in our DFT code. HSE06 relaxed it at that spin, aiming at forces under 0.05 eV/Å. Each method was then made self-consistent at that one structure and spin, from HSE06's orbitals. The contact term includes VASP's perturbative term for the core's polarisation at O, which VASP finds with a GGA's potential in every method. It leaves out the frozen core's polarisation at Hf, La and Zr. No quadrupole coupling is given for La and Hf, as the field gradient there depends too much on the PAW file or on spin–orbit coupling. The calculation is scalar-relativistic, with no spin–orbit coupling, and so has no g shift and no orbital term. It has no vibrations either. Nuclear spins, moments and abundances are from EasySpin's table, after Stone (IAEA INDC(NDS)-0658 and 0650).", "lab_check": "For nuclei other than transition-metal guests' own, the method passed its check against 73 measured couplings of 45 centres: HSE06's median error in a coupling's size was 7%, with 65 within 30%. DD-PBE0's was 7%, r²SCAN's 10% and PBEsol's 19%. HSE06's median error in 16 measured quadrupole couplings' sizes was 8%, and 58 of 71 centres had the point group of their source's model. Signs weren't checked, and many of the measured values were read from abstracts or from others' tables. Another 8 measured centres have no finished calculation.", "known_error": "In tests in HSE06 on a few centres, the largest coupling of the atom with the most spin changed by up to 7% in a cell twice as large (5 centres, in SiC, AlN, Si₃N₄ and HfO₂), by up to 3% with a higher cutoff and finer grids (9 centres), and by under 1% when relaxed further (10). In the first two of those tests, weaker couplings changed by up to 11% and 6%. All of those were at the Γ point. For five more centres in smaller cells of InGaZnO₄, In₂O₃ and ZnO, three of them at a mean-value point, the higher cutoff and finer grids changed none by over 4%. In narrower gaps the spin reaches further, and the errors are larger: for Se⁺ in Si, in PBEsol, 512 sites on a mesh changed the nearest Si's coupling by about 20%, and a weaker one by over a factor of two. Each PAW file was tested on a few small radicals or free ions, against all-electron X2C in PySCF in the same functional, with the coupling's operator by our own code. Each isotope below has VASP's error in a for the worst test with s-like spin, and for the worst with pure p or d spin, whose a comes from polarisation alone, where there was such a test. Those errors are percentages of the all-electron HSE06 value, and a positive one lies on the side away from zero. With p or d spin, much of r²SCAN's and PBEsol's difference from HSE06 in a is this error in the core's treatment, so b and the atoms' spins compare the functionals more fairly. The field gradients weren't tested in that way. Quadrupole couplings of B, Zn, Ga, Ge and In may be somewhat off. Searching 61 defects again, with three times the random moves, found a lower state at 7 of their 183 stable charges (4%).", "definitions": "Couplings are for H = S·A·I, with the state's whole spin S, and include the sign of the isotope's magnetic moment. The isotropic part a is the contact term. The axial part b is half of the dipolar principal value of largest size, so an axial tensor has a + 2b along its axis and a − b across it. At g = 2, 28.0 MHz splits a line by 1 mT. Vzz is the electric field gradient's principal value of largest size, and η is |Vxx − Vyy|/|Vzz|. In the methods other than HSE06, b and Vzz are from the principal values whose axes lie nearest to HSE06's. An atom's spin is the net spin, in electrons, of all the space that is nearer to it than to any other atom, so a vacancy's is shared among its neighbours. The parts by angular momentum are those within its PAW sphere, which misses much of a diffuse orbital and can take in some of a neighbour's. Places are in Å from the defect's middle. They and the axes are in the Cartesian frame of the primitive cell below. A small v is a vacancy.", "notes": ["A small a of Zr is rough, and wasn't used in finding the point group. The couplings were calculated with VASP's fine grid doubled. "], "structure_in_HSE06": {"in_words": "One Zr lies on a 7-fold site of Hf, with 7 O at 1.97 to 2.27 Å. One La lies on a 7-fold site of Hf, with 7 O at 2.24 to 2.44 Å. Those two atoms are 3.95 Å apart.", "atoms_as_element_x_y_z_spin": ["Zr 1.40 1.38 -0.20 0.00", "La -1.40 -1.38 0.20 0.02", "O -0.31 0.45 -0.51 0.00", "O 0.23 2.90 0.52 0.00", "O 2.98 2.48 -1.18 0.00", "O 0.68 2.01 -2.15 0.00", "O 2.05 -0.10 1.27 0.00", "O 2.53 2.41 1.47 0.00", "O 2.47 -0.23 -1.39 0.00", "O -2.30 -2.88 -1.31 0.00", "O 0.70 -2.36 0.63 0.49", "O -0.70 -0.60 2.33 0.01", "O -2.71 -2.94 1.50 0.00", "O -3.14 -0.09 1.31 0.01", "O -2.70 -0.17 -1.48 0.01", "O 2.56 -2.76 1.49 0.45"]}, "spin_on_all_atoms_by_element": {"HSE06": {"Hf": -0.03, "La": 0.02, "O": 1.0, "Zr": 0.0}, "DD-PBE0": {"Hf": -0.03, "La": 0.02, "O": 1.0, "Zr": 0.0}, "r²SCAN": {"Hf": -0.03, "La": 0.03, "O": 1.0, "Zr": 0.0}, "PBEsol": {"Hf": -0.01, "La": 0.03, "O": 0.99, "Zr": 0.0}}, "isotopes": {"¹³⁹La": {"I": "7/2", "γ/2π_MHz/T": 6.061, "Q_barn": 0.2, "natural_abundance_percent": 99.91, "tests_on_radicals": {"with pure d spin": "none", "with s-like spin": {"all_electron_a_in_HSE06_MHz": 2920, "VASP's_error_percent": {"HSE06": -8, "r²SCAN": -11, "PBEsol": -17}}, "VASP's_error_in_b_in_HSE06_percent": -2}}, "⁹¹Zr": {"I": "5/2", "γ/2π_MHz/T": -3.975, "Q_barn": -0.176, "natural_abundance_percent": 11.22, "tests_on_radicals": {"with pure d spin": {"all_electron_a_in_HSE06_MHz": 241, "VASP's_error_percent": {"HSE06": 16, "r²SCAN": 58}}, "with s-like spin": {"all_electron_a_in_HSE06_MHz": -255, "VASP's_error_percent": {"HSE06": -12, "r²SCAN": -9, "PBEsol": -10}}, "VASP's_error_in_b_in_HSE06_percent": 0}}, "¹⁷O": {"I": "5/2", "γ/2π_MHz/T": -5.774, "Q_barn": -0.0256, "natural_abundance_percent": 0.038, "tests_on_radicals": {"with s-like spin": {"all_electron_a_in_HSE06_MHz": -275, "VASP's_error_percent": {"HSE06": 3, "r²SCAN": 15, "PBEsol": 6}}, "with pure p spin": {"all_electron_a_in_HSE06_MHz": -58.8, "VASP's_error_percent": {"HSE06": 5, "r²SCAN": 69, "PBEsol": 19}}, "VASP's_error_in_b_in_HSE06_percent": 2}}, "¹⁷⁷Hf": {"I": "7/2", "γ/2π_MHz/T": 1.728, "Q_barn": 3.37, "natural_abundance_percent": 18.6, "tests_on_radicals": {"with pure d spin": "none", "with s-like spin": {"all_electron_a_in_HSE06_MHz": 511, "VASP's_error_percent": {"HSE06": 10, "r²SCAN": 10, "PBEsol": 12}}, "VASP's_error_in_b_in_HSE06_percent": -7}}}, "about_the_shells": "No symmetry was imposed on the runs. The approximate point group has those of the crystal's operations that keep the nearby atoms within 0.07 Å (0.2 Å in a flexible network, if its bonds match), and the main spins and their couplings within 15%, in HSE06 or on a mesh if one was run. Spins and tensors are averaged over it, since the supercell and its k-point often have less symmetry than the defect. Where they split like nuclei by more than that, the group found is too low. A shell is the nuclei of one element that lie about as far from the defect's middle and whose principal values match within about 5% of the largest, by symmetry or by chance. Its values are their mean, and its place, neighbours and axis are those of one of them. Only the defect's own atoms, those with the most spin and the most strongly coupled are given, and none that lies nearly as close to the defect's image in the next cell. The values are for one frozen structure, whose spin can be gathered on fewer atoms than ESR finds. A real centre that hops or tunnels between like distortions shows their average, and one on another of the host's sites may differ.", "approximate_point_group": "C1", "shells": [{"nucleus": "¹³⁹La", "count": 1, "role": "the defect's own", "place_Å": "-1.40 -1.38 0.20", "from_the_nearest_atom_with_the_most_spin_Å": 2.36, "neighbours": "7 O at 2.24 to 2.44 Å", "spin_on_each_atom": {"HSE06": 0.024, "DD-PBE0": 0.024, "r²SCAN": 0.025, "PBEsol": 0.028}, "spin_in_its_sphere_in_HSE06": {"s": 0.003, "p": 0.016, "d": 0.003, "f": 0.003}, "isotropic_a_MHz": {"HSE06": 129, "DD-PBE0": 127, "r²SCAN": 144, "PBEsol": 97.9}, "axial_b_MHz": {"HSE06": 40.7, "DD-PBE0": 41.1, "r²SCAN": 44.8, "PBEsol": 47.9}, "principal_values_in_HSE06_MHz": [210, 88.4, 87.7], "axis_of_b_in_HSE06": "0.86 -0.47 0.19"}, {"nucleus": "⁹¹Zr", "count": 1, "role": "the defect's own", "place_Å": "1.40 1.38 -0.20", "from_the_nearest_atom_with_the_most_spin_Å": 3.89, "neighbours": "7 O at 1.97 to 2.27 Å", "spin_on_each_atom": {"HSE06": 0.0, "DD-PBE0": 0.0, "r²SCAN": 0.0, "PBEsol": 0.0}, "isotropic_a_MHz": {"HSE06": 0.14, "DD-PBE0": 0.15, "r²SCAN": 0.19, "PBEsol": 0.18}, "axial_b_MHz": {"HSE06": -0.08, "DD-PBE0": -0.08, "r²SCAN": -0.08, "PBEsol": -0.07}, "principal_values_in_HSE06_MHz": [0.26, 0.19, -0.02], "axis_of_b_in_HSE06": "0.01 0.96 -0.27", "quadrupole_coupling_eQVzz/h_MHz": {"HSE06": 31.1, "DD-PBE0": 31.0, "r²SCAN": 30.0, "PBEsol": 30.4}, "η_in_HSE06": 0.73}, {"nucleus": "¹⁷O", "count": 1, "place_Å": "2.56 -2.76 1.49", "from_the_nearest_atom_with_the_most_spin_Å": 2.09, "neighbours": "1 O at 2.09 Å and 4 Hf at 2.19 to 2.46 Å", "spin_on_each_atom": {"HSE06": 0.45, "DD-PBE0": 0.447, "r²SCAN": 0.424, "PBEsol": 0.39}, "spin_in_its_sphere_in_HSE06": {"s": 0.012, "p": 0.386}, "isotropic_a_MHz": {"HSE06": -75.9, "DD-PBE0": -72.6, "r²SCAN": -93.8, "PBEsol": -53.4}, "core's_part_of_a_in_HSE06_MHz": 62.8, "axial_b_MHz": {"HSE06": -73.3, "DD-PBE0": -72.8, "r²SCAN": -69.1, "PBEsol": -61.4}, "principal_values_in_HSE06_MHz": [-223, -3.13, -2.09], "axis_of_b_in_HSE06": "0.90 -0.05 0.44", "quadrupole_coupling_eQVzz/h_MHz": {"HSE06": -7.1, "DD-PBE0": -7.03, "r²SCAN": -6.47, "PBEsol": -5.63}, "η_in_HSE06": 0.06}, {"nucleus": "¹⁷O", "count": 1, "role": "the one with the most spin in HSE06", "place_Å": "0.70 -2.36 0.64", "neighbours": "2 Hf at 2.04 to 2.10 Å, 1 O at 2.09 Å and 1 La at 2.36 Å", "spin_on_each_atom": {"HSE06": 0.489, "DD-PBE0": 0.485, "r²SCAN": 0.461, "PBEsol": 0.418}, "spin_in_its_sphere_in_HSE06": {"s": 0.01, "p": 0.427}, "isotropic_a_MHz": {"HSE06": -56.5, "DD-PBE0": -53.2, "r²SCAN": -77.5, "PBEsol": -35.7}, "core's_part_of_a_in_HSE06_MHz": 69.7, "axial_b_MHz": {"HSE06": -81.2, "DD-PBE0": -80.4, "r²SCAN": -76.9, "PBEsol": -67.1}, "principal_values_in_HSE06_MHz": [-219, 25.4, 23.9], "axis_of_b_in_HSE06": "0.91 -0.17 0.37", "quadrupole_coupling_eQVzz/h_MHz": {"HSE06": -8.2, "DD-PBE0": -8.09, "r²SCAN": -7.39, "PBEsol": -6.33}, "η_in_HSE06": 0.33}, {"nucleus": "¹⁷⁷Hf", "count": 1, "place_Å": "0.99 -1.64 2.59", "from_the_nearest_atom_with_the_most_spin_Å": 2.1, "neighbours": "7 O at 2.00 to 2.29 Å", "spin_on_each_atom": {"HSE06": -0.013, "DD-PBE0": -0.012, "r²SCAN": -0.012, "PBEsol": -0.009}, "spin_in_its_sphere_in_HSE06": {"s": -0.001, "d": -0.013}, "isotropic_a_MHz": {"HSE06": -23.6, "DD-PBE0": -22.5, "r²SCAN": -19.6, "PBEsol": -15.0}, "axial_b_MHz": {"HSE06": -1.13, "DD-PBE0": -1.11, "r²SCAN": -1.08, "PBEsol": -1.01}, "principal_values_in_HSE06_MHz": [-25.8, -23.4, -21.4]}, {"nucleus": "¹⁷⁷Hf", "count": 1, "place_Å": "1.44 -4.01 -0.31", "from_the_nearest_atom_with_the_most_spin_Å": 2.04, "neighbours": "7 O at 2.02 to 2.46 Å", "spin_on_each_atom": {"HSE06": -0.014, "DD-PBE0": -0.014, "r²SCAN": -0.013, "PBEsol": -0.009}, "spin_in_its_sphere_in_HSE06": {"s": -0.001, "p": -0.001, "d": -0.014}, "isotropic_a_MHz": {"HSE06": -22.6, "DD-PBE0": -21.7, "r²SCAN": -19.0, "PBEsol": -14.6}, "axial_b_MHz": {"HSE06": -0.96, "DD-PBE0": -0.93, "r²SCAN": -0.81, "PBEsol": -0.68}, "principal_values_in_HSE06_MHz": [-24.6, -22.2, -21.2], "axis_of_b_in_HSE06": "0.32 0.51 0.80"}, {"nucleus": "¹⁷⁷Hf", "count": 1, "place_Å": "3.18 -4.33 2.89", "from_the_nearest_atom_with_the_most_spin_Å": 3.89, "neighbours": "7 O at 2.02 to 2.29 Å", "spin_on_each_atom": {"HSE06": 0.005, "DD-PBE0": 0.005, "r²SCAN": 0.004, "PBEsol": 0.006}, "spin_in_its_sphere_in_HSE06": {"p": 0.001, "d": 0.002}, "isotropic_a_MHz": {"HSE06": 3.87, "DD-PBE0": 3.85, "r²SCAN": 1.41, "PBEsol": 0.61}, "axial_b_MHz": {"HSE06": 3.2, "DD-PBE0": 3.25, "r²SCAN": 3.24, "PBEsol": 3.47}, "principal_values_in_HSE06_MHz": [10.3, 0.73, 0.6], "axis_of_b_in_HSE06": "0.07 -0.66 0.75"}, {"nucleus": "¹⁷⁷Hf", "count": 1, "place_Å": "3.58 -1.23 0.24", "from_the_nearest_atom_with_the_most_spin_Å": 3.12, "neighbours": "7 O at 2.03 to 2.22 Å", "spin_on_each_atom": {"HSE06": -0.004, "DD-PBE0": -0.004, "r²SCAN": -0.004, "PBEsol": -0.003}, "spin_in_its_sphere_in_HSE06": {"d": -0.003}, "isotropic_a_MHz": {"HSE06": -7.28, "DD-PBE0": -7.11, "r²SCAN": -7.62, "PBEsol": -6.73}, "axial_b_MHz": {"HSE06": -0.32, "DD-PBE0": -0.3, "r²SCAN": -0.34, "PBEsol": -0.24}, "principal_values_in_HSE06_MHz": [-7.91, -7.02, -6.9], "axis_of_b_in_HSE06": "0.55 0.68 -0.48"}], "agreement_between_methods": {"about": "Each is against HSE06. The overlap is 1 − Σ|s − s′|/Σ(|s| + |s′|) over all atoms, and is 1 where their spins are the same. The counts and the mean are over the shells above that have a principal value of 5 MHz or more in HSE06, and the mean is of the changes' sizes, in the principal value whose axis lies nearest to that of HSE06's largest. DD-PBE0 has nearly HSE06's share of exact exchange in this host, so their agreement is little test.", "DD-PBE0": {"overlap_of_the_atoms'_spins": 0.99, "shells_with_the_same_sign_of_a": "7 of 7", "same_strongest_shell": true, "mean_change_in_the_largest_principal_value_percent": 2}, "r²SCAN": {"overlap_of_the_atoms'_spins": 0.95, "shells_with_the_same_sign_of_a": "7 of 7", "same_strongest_shell": false, "mean_change_in_the_largest_principal_value_percent": 11}, "PBEsol": {"overlap_of_the_atoms'_spins": 0.88, "shells_with_the_same_sign_of_a": "7 of 7", "same_strongest_shell": false, "mean_change_in_the_largest_principal_value_percent": 22}}, "host_crystal": {"space_group": "P2_1/c", "primitive_cell_Å": ["5.1136 0.0000 -0.0068", "0.0000 5.1816 0.0000", "-0.8647 0.0000 5.2237"], "supercell_matrix": [[-1, 2, -1], [1, 2, 1], [2, -1, -1]], "nearest_image_Å": 12.4}, "run_times": ["a rough start in PBEsol or PBEsol+U, an HSE06 relaxation, and the couplings in HSE06 and then in the three other methods, in VASP (144 atoms): 13,959 s on 16 vCPUs (AMD EPYC)."]}